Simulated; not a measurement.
{"formula": "La2CoRuSi2", "space_group": "P-4m2", "property": "plasma frequency and Fermi velocity", "method": {"name": "r²SCAN", "program": "The DFT code and BoltzTraP2 26.3.1", "known_error": "In our tests on 28 metals, its plasma frequencies missed the measured ones by 13% in the median and were mostly too high, most of all in the magnets Fe and FeSn, at 1.7 and 2.6 times the measured."}, "notes": ["BoltzTraP2 interpolated the bands from 160 irreducible k-points. The sums over the Fermi surface are at 300 K, without spin–orbit coupling. The plasma frequency is Drude's, unscreened. All electrons are taken to have one mean free path λ, which isn't calculated. Correlations that make electrons heavier are left out.", "The remaining notes are on the crystal's structure and ground state.", "r²SCAN puts the magnetic metals Cr, Fe and Co too low in energy beside many of their compounds, so one that has been made can seem unstable, most of all where that element is among its competing phases."], "values": {"plasma_frequency_eV": 2.47, "rms_fermi_velocity_1e5_m_per_s": 3.68, "resistivity_times_mean_free_path_1e-16_ohm_m2": 31.8, "lowest_plasma_frequency_eV": 2.42, "highest_plasma_frequency_eV": 2.56, "resistivity_times_mean_free_path_along_best_axis_1e-16_ohm_m2": 31.5, "resistivity_times_mean_free_path_along_worst_axis_1e-16_ohm_m2": 32.0}, "structure": {"cell": {"a": 4.1, "c": 7.403}, "sites": [["La", "2g", 0, 0.5, 0.3112], ["Co", "1a", 0, 0, 0], ["Ru", "1b", 0.5, 0.5, 0], ["Si", "2g", 0, 0.5, 0.8385]], "relaxed_in": "r²SCAN", "starting_structure": "a calculated one from the Open Quantum Materials Database"}, "ground_state": {"method": "r²SCAN", "program": "dft", "energy_above_hull_meV_per_atom": 8, "magnetic_order": "none"}, "notes_on_the_results": {"notes": ["The plasma frequency is 2.42 eV in the ab plane and 2.56 along c, with a root mean square of 2.47. On their own k-mesh, these sums have 0.36 states per eV and atom at the Fermi level.", "The resistivity times λ is 32.0 × 10⁻¹⁶ Ω m² in the ab plane and 31.5 along c, with a harmonic mean of 31.8."]}, "run_times": {"this_property": ["r²SCAN single point with band energies, 2 runs (6 atoms, 384 k-points): 17 s (bands at 72 k-points) and 18 s (bands at 160 k-points) on 4 vCPUs (AMD EPYC).", "r²SCAN single point with band energies (6 atoms, 384 k-points, bands at 320 k-points): 17 s on 16 vCPUs (AMD EPYC).", "BoltzTraP2, band interpolation and Boltzmann transport, 2 runs (6 atoms, 3 bands): 3 s (72 irreducible k-points) and 3 s (160 irreducible k-points) on 4 vCPUs (AMD EPYC).", "Together these used 7.3 vCPU-minutes."]}}